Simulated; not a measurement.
{"material": "amorphous Si₆₃N₃₇ at 2.671 g/cm³", "family": "covalent amorphous films", "design": {"base": "Si", "second": "N", "second_percent": 37, "third": null, "third_percent": 0, "fourth": null, "fourth_percent": 0, "packing": 99}, "nominal_atomic_percent": {"N": 37.0, "Si": 63.0}, "method": "One cell of this glass, which learned potentials quenched from the melt and DFT then relaxed. One cell's values scatter about the glass's. Springs hindered gas molecules from forming while it was hot, and where there is Si they also hinder any O from bonding to C or H. The density is an input. So fast a quench leaves far more dangling bonds than a real film has, and the composition may really crystallise or unmix. VASP then calculated the cells in r²SCAN+rVV10 at one k-point, without spin. A cell counts as relaxed if no force is over 0.15 eV/Å. A learned potential proposes how the ions follow a strain or a field, and directions in which it slides are pinned. That can leave one cell's modulus a fifth too high. The moduli are Voigt's averages, an upper bound. Neighbours are counted within 0.4 Å of the sum of their covalent radii but not across four-membered rings, and their means are over the atoms other than hydrogen. The mean bond length averages each kind of bond's median, and leaves out bonds to hydrogen. The formation energy is from the elements' crystals and molecules, whose runs had their own cutoff and k-meshes, with no correction. The electrons' responses are plain r²SCAN's. The spectrum is of independent electrons on a finer mesh, with the empty bands raised by HSE06's shift. The index is at 633 nm, from ε∞ in a finite field, with that spectrum's dispersion. A defect's absorption can pull a cell's index below √ε∞.", "check_against_measurements": {"summary": "Against measurements on deposited films, at their measured densities, this method's mean error, and its root-mean-square error in a change, were: Young's modulus 15% high and 31% (9 cases, and 4 with no value); index 31% high and 76% (10 cases, and 7 with no value); dielectric constant κ 4% low and 23% (13 cases, and 1 with no value). Over amorphous materials of all sorts, they were 1% high and 2% for 50 bond lengths, and 1% high and 13% for 53 coordination numbers. The index did no better than predicting no change. No formation energy or thermal conductivity was compared.", "properties": {"Young's modulus": {"bar": "missed, with an error in a change of 31%, against a bar of 22% and 143% for predicting no change", "least_change_taken_as_resolved": "37%"}, "dielectric constant κ": {"bar": "missed, with an error in a change of 23%, against a bar of 15% and 40% for predicting no change", "least_change_taken_as_resolved": "27%"}, "mean bond length": {"bar": "missed, with an error in a change of 2.7% among films, against a bar of 2% and 22% for predicting no change", "least_change_taken_as_resolved": "4%"}, "mean coordination number": {"bar": "missed, with an error in a change of 13% (15% among films), against a bar of 10% and 69% for predicting no change", "least_change_taken_as_resolved": "17%"}}, "failed": {"refractive index": "an error in a change of 76%, against a bar of 3.5% and 18% for predicting no change"}}, "atoms_in_the_cell": {"N": 38, "Si": 64}, "density_g_per_cm3": 2.671, "youngs_modulus_gpa": 188.867, "mean_coordination": 3.647, "mean_bond_length_angstrom": 1.987, "formation_energy_ev_per_atom": -0.578, "pressure_gpa": -1.818, "static_dielectric_constant": 12.161, "refractive_index": 3.064, "bulk_modulus_gpa": 124.166, "shear_modulus_gpa": 75.76, "electronic_dielectric_constant": 8.665, "hse06_gap_between_levels_at_gamma_ev": 1.074, "failures": [], "structure_from_the_learned_potential": {"cubic_cell_side_angstrom": 11.314, "positions_angstrom": {"N": [[6.192, 7.205, 2.199], [8.96, 7.55, 5.29], [4.541, 5.395, 3.531], [9.175, 7.555, 2.488], [9.619, 1.138, 7.102], [2.004, 6.988, 3.351], [11.133, 2.928, 5.456], [8.533, 2.989, 2.709], [5.336, 7.155, 7.905], [8.175, 8.577, 9.192], [11.312, 9.133, 3.76], [8.309, 3.163, 5.429], [0.631, 5.266, 6.596], [7.447, 9.246, 0.716], [5.866, 9.623, 9.317], [5.978, 7.166, 5.144], [0.658, 7.789, 5.869], [1.855, 4.501, 4.298], [9.96, 6.765, 10.311], [7.292, 2.472, 0.234], [0.373, 0.286, 5.41], [9.701, 3.93, 7.606], [7.321, 9.235, 3.695], [6.083, 7.246, 10.701], [7.313, 0.417, 2.151], [9.312, 4.0, 10.28], [9.86, 9.705, 6.807], [7.105, 9.124, 6.724], [9.811, 10.205, 1.767], [7.642, 5.503, 3.764], [0.628, 8.248, 1.323], [3.499, 7.393, 0.901], [5.686, 2.909, 2.566], [7.702, 5.762, 8.764], [5.037, 5.063, 0.798], [10.158, 7.281, 7.876], [3.213, 6.52, 5.825], [10.119, 5.096, 4.165]], "Si": [[9.035, 2.552, 11.146], [1.981, 1.361, 9.886], [8.606, 4.096, 4.013], [11.255, 4.561, 8.054], [4.919, 6.423, 6.377], [10.492, 8.695, 2.298], [6.461, 10.721, 3.352], [6.709, 2.705, 5.891], [3.508, 0.745, 1.658], [8.372, 0.624, 8.269], [4.17, 0.972, 10.723], [7.548, 8.276, 2.19], [11.099, 7.739, 9.35], [6.773, 2.328, 8.243], [1.8, 3.276, 8.621], [0.896, 3.079, 1.613], [8.351, 9.697, 7.762], [2.322, 3.053, 3.421], [2.033, 7.122, 8.954], [8.313, 10.75, 1.007], [0.701, 10.733, 3.965], [2.944, 9.932, 4.449], [6.929, 8.738, 10.406], [5.664, 8.88, 7.695], [1.67, 6.639, 6.737], [4.895, 4.533, 10.424], [4.571, 4.203, 2.223], [7.347, 8.32, 5.24], [2.674, 5.005, 9.905], [4.316, 10.106, 2.575], [1.358, 8.255, 4.362], [3.549, 9.121, 0.634], [1.889, 7.008, 1.615], [10.831, 0.275, 2.144], [8.857, 7.014, 8.978], [10.772, 11.189, 6.797], [1.339, 0.904, 0.785], [1.062, 11.005, 8.534], [8.401, 4.125, 8.755], [1.184, 1.85, 5.27], [9.102, 6.506, 3.916], [6.048, 6.206, 9.247], [6.065, 6.254, 3.667], [10.632, 5.171, 10.301], [5.625, 0.825, 5.08], [2.681, 9.361, 8.525], [9.314, 0.346, 10.392], [4.598, 0.798, 7.233], [4.333, 10.1, 9.988], [7.151, 2.196, 1.952], [2.971, 5.833, 4.233], [4.974, 4.039, 6.639], [9.685, 2.716, 6.399], [1.199, 5.035, 0.419], [0.249, 4.563, 5.058], [4.433, 1.959, 3.405], [1.236, 9.618, 0.43], [3.87, 9.972, 6.655], [5.943, 2.448, 10.397], [5.183, 6.775, 0.836], [11.026, 10.006, 10.056], [3.094, 2.543, 6.789], [10.282, 8.063, 6.345], [9.992, 2.438, 1.927]]}}, "structure_relaxed_by_dft": {"cubic_cell_side_angstrom": 11.314, "positions_angstrom": {"N": [[6.203, 7.19, 2.164], [8.96, 7.559, 5.273], [4.516, 5.455, 3.471], [9.187, 7.561, 2.471], [9.648, 1.144, 7.112], [1.98, 6.991, 3.321], [11.149, 2.927, 5.448], [8.516, 2.991, 2.734], [5.336, 7.075, 7.868], [8.157, 8.57, 9.167], [0.022, 9.158, 3.732], [8.321, 3.19, 5.455], [0.651, 5.256, 6.611], [7.445, 9.242, 0.697], [5.83, 9.576, 9.288], [5.969, 7.153, 5.12], [0.636, 7.782, 5.85], [1.851, 4.517, 4.282], [9.956, 6.764, 10.293], [7.308, 2.47, 0.268], [0.428, 0.294, 5.455], [9.727, 3.934, 7.618], [7.315, 9.206, 3.676], [6.077, 7.227, 10.683], [7.299, 0.41, 2.158], [9.332, 3.985, 10.293], [9.867, 9.719, 6.799], [7.091, 9.094, 6.717], [9.793, 10.244, 1.801], [7.644, 5.516, 3.755], [0.635, 8.287, 1.302], [3.489, 7.411, 0.88], [5.663, 2.914, 2.605], [7.704, 5.733, 8.766], [5.007, 5.06, 0.79], [10.147, 7.296, 7.863], [3.187, 6.556, 5.802], [10.117, 5.1, 4.173]], "Si": [[9.047, 2.547, 11.177], [2.008, 1.391, 9.957], [8.599, 4.107, 4.031], [11.285, 4.54, 8.066], [4.899, 6.368, 6.322], [10.492, 8.722, 2.289], [6.463, 10.702, 3.372], [6.756, 2.661, 5.961], [3.526, 0.851, 1.771], [8.388, 0.616, 8.262], [4.194, 0.985, 10.807], [7.554, 8.262, 2.166], [11.082, 7.758, 9.333], [6.831, 2.294, 8.3], [1.824, 3.261, 8.626], [0.878, 3.114, 1.692], [8.34, 9.693, 7.743], [2.411, 3.085, 3.403], [2.016, 7.158, 8.96], [8.283, 10.755, 1.011], [0.745, 10.756, 3.992], [2.949, 9.903, 4.436], [6.914, 8.726, 10.385], [5.631, 8.829, 7.663], [1.657, 6.654, 6.731], [4.874, 4.511, 10.427], [4.501, 4.192, 2.209], [7.338, 8.303, 5.228], [2.662, 5.019, 9.897], [4.306, 10.157, 2.565], [1.359, 8.251, 4.355], [3.563, 9.144, 0.615], [1.877, 7.022, 1.593], [10.801, 0.309, 2.225], [8.846, 7.004, 8.96], [10.805, 11.198, 6.831], [1.356, 0.894, 0.865], [1.056, 11.039, 8.593], [8.419, 4.096, 8.758], [1.227, 1.874, 5.308], [9.112, 6.511, 3.901], [6.051, 6.177, 9.241], [6.059, 6.259, 3.633], [10.632, 5.171, 10.304], [5.751, 0.751, 5.163], [2.658, 9.388, 8.486], [9.274, 0.337, 10.4], [4.629, 0.736, 7.276], [4.317, 10.131, 9.951], [7.123, 2.199, 1.989], [2.952, 5.857, 4.208], [4.798, 3.937, 6.062], [9.708, 2.726, 6.404], [1.192, 5.039, 0.421], [0.257, 4.566, 5.061], [4.511, 2.03, 3.645], [1.235, 9.662, 0.406], [3.849, 9.953, 6.618], [5.964, 2.433, 10.432], [5.171, 6.771, 0.822], [10.978, 10.029, 10.072], [3.092, 2.461, 6.818], [10.272, 8.073, 6.331], [9.978, 2.449, 1.965]]}}, "run_times": ["melt and quenches on learned NEPs in LAMMPS, and an anneal on PET-MAD-S 1.6, 6 runs (98 to 102 atoms): 4,674 to 4,958 s each on 4 vCPUs (AMD EPYC).", "r²SCAN+rVV10 relaxation in VASP, 6 runs (98 to 102 atoms): 471 to 1,200 s each on 16 vCPUs (AMD EPYC).", "r²SCAN response to a field in VASP, with no result: 6,790 s on 16 vCPUs (AMD EPYC).", "r²SCAN+rVV10 elastic constants in VASP, 6 runs (98 to 102 atoms): 605 to 1,101 s each on 16 vCPUs (AMD EPYC, Intel Xeon).", "HSE06 levels in VASP, 4 runs (98 to 102 atoms): 133 to 180 s each on 16 vCPUs (AMD EPYC).", "r²SCAN optical spectrum in VASP, 4 runs (98 to 102 atoms): 395 to 586 s each on 16 vCPUs (AMD EPYC).", "r²SCAN response to a field in VASP, 3 runs (98 to 102 atoms): 843 to 2,887 s each on 16 vCPUs (AMD EPYC).", "r²SCAN+rVV10 force constants in VASP, 3 runs (98 to 102 atoms): 454 to 840 s each on 16 vCPUs (AMD EPYC, Intel Xeon)."]}